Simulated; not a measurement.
{"formula": "KInThBr6", "space_group": "P-31c", "property": "orbital make-up of the electronic states", "method": {"name": "r²SCAN+rVV10, with Löwdin's projections of the states", "program": "our DFT code", "known_error": "In our tests on 61 crystals, our DFT code and VASP agreed within 0.05 eV on a centre and 1 point on a share nine times in ten, but another choice of orbitals often changes a share by 10 to 60% of itself, and typically moves a centre by 0.1 eV, or by 0.3 for an early metal's d and 0.7 for a metal's p."}, "notes": ["Our DFT code projects the states on free atoms' orbitals, made orthogonal by Löwdin's method, and our own script averages over energy, so counts and shares are approximate.", "A shell's centre is the mean energy of the middle 80% of its filled states, over all its element's atoms, and its marks are the means around their 10% and 90% points. Its count includes its share of the bonds, so a formally empty shell has one too.", "Energies are from the valence-band top, and states are counted down to −12 eV, or −17 for K 3p, In 5s, In 5p, Th 6d and Br 4p. A shell may have gaps between its marks, so its centre is a mean and needn't be a level. Weight in a distant band can pull a mark far out, and the centre too.", "The shares of the highest filled and the lowest empty state are means over any states that are degenerate with them. Those within 0.3 eV can differ, since a flatter band nearby can outweigh that state.", "In reality the 5f states of Th are much changed by spin–orbit coupling and by correlation, which are left out, so their figures are only a rough guide.", "The rest of the states lies in shells that aren't named, such as most elements' outer s, or in no orbital, as between the atoms. Most metals' empty p shells aren't projected on, so their neighbours' counts and shares take in part of that weight.", "The d shell of Th is wide enough to take in part of the neighbours' states, so its weight in the filled states can be too high.", "The f shell of Th is empty in the free atom, so its count is mixed in from other states, and its weight in the filled states depends much on the projection.", "r²SCAN puts the empty f levels of Th too low, so their share of the lowest empty states can be too high.", "These states are calculated without spin–orbit coupling, which would split Br 4p, In 5p, Th 5f and Th 6d.", "The remaining notes are on the crystal's structure and ground state.", "The gap of a halide in r²SCAN+rVV10 is typically 25 to 35% too narrow, by our tests."], "values": {"filled_shells": {"K 3p": {"electrons_per_atom": 6.0, "centre_eV": -12.79, "lower_mark_eV": -12.9, "upper_mark_eV": -12.7}, "In 5s": {"electrons_per_atom": 2.0, "centre_eV": -1.83, "lower_mark_eV": -4.0, "upper_mark_eV": 0.0}, "In 5p": {"electrons_per_atom": 0.8, "centre_eV": null, "lower_mark_eV": null, "upper_mark_eV": -1.8}, "Th 6d": {"electrons_per_atom": 2.1, "centre_eV": null, "lower_mark_eV": null, "upper_mark_eV": -1.7}, "Th 5f": {"electrons_per_atom": 0.6, "centre_eV": -1.78, "lower_mark_eV": -2.3, "upper_mark_eV": -0.8}, "Br 4p": {"electrons_per_atom": 5.4, "centre_eV": -2.09, "lower_mark_eV": -3.2, "upper_mark_eV": -1.3}}, "shares_within_0.3_eV_of_the_valence_band_top_percent": {"In 5s": 50, "Br 4p": 41, "Th 6d": 5, "Th 5f": 2, "the rest": 2}, "shares_within_0.3_eV_of_the_conduction_band_bottom_percent": {"Th 5f": 94, "Br 4p": 2, "In 5p": 2, "the rest": 2}, "shares_of_the_highest_filled_state_percent": {"In 5s": 50, "Br 4p": 41, "Th 6d": 4, "Th 5f": 2, "the rest": 2}, "shares_of_the_lowest_empty_state_percent": {"Th 5f": 93, "In 5p": 4, "the rest": 2}}, "structure": {"cell": {"a": 8.015, "c": 12.653}, "sites": [["K", "2b", 0, 0, 0], ["In", "2c", "1/3", "2/3", 0.25], ["Th", "2d", "2/3", "1/3", 0.25], ["Br", "12i", 0.0385, 0.3753, 0.6234]], "relaxed_in": "r²SCAN+rVV10", "starting_structure": "a calculated one from the Alexandria database"}, "ground_state": {"method": "r²SCAN+rVV10", "program": "our DFT code", "energy_above_hull_meV_per_atom": 42, "magnetic_order": "none"}, "notes_on_the_results": {"notes": ["Part of In 5p lies far down, among the s bands, which pull its lower mark down to −14.1 eV, and can pull its centre too, which comes out at −3.99 eV, so neither is given as a value.", "Part of Th 6d lies far down, among the s bands, which pull its lower mark down to −14.3 eV, and can pull its centre too, which comes out at −4.02 eV, so neither is given as a value.", "The highest energy at which K 3p holds most of the states is −12.73 eV, and the next band begins 8.75 eV above that."]}, "run_times": {"this_property": ["Our DFT code, r²SCAN+rVV10 single point with density of states (18 atoms, 48 k-points, 320-point k-mesh for the density of states): 45 s on 16 vCPUs (Intel Xeon)."]}}